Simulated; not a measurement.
{"formula": "Er2V2O7", "space_group": "Fd-3m", "property": "refractive index and optical absorption", "method": {"name": "r²SCAN+U by independent particles, moved to HSE06's gap, without excitons, local fields, phonons or spin–orbit coupling", "program": "our DFT code", "known_error": "We have no test on magnets or with 4f electrons held in the core, and in our tests on 54 other crystals with direct gaps over 1.2 eV, it missed the refractive index measured below the gap by 3% on average."}, "notes": ["HSE06 can hold up moments and open a false gap in a compound that is really a metal, as many with one d electron or a mixed valence are.", "The onsets share the error of HSE06's gap. In our tests on seven magnetic oxides of Ti or V, HSE06's gap was 0.9 to 2.2 eV wider than the measured one.", "The remaining notes are on the crystal's structure and ground state.", "Er is calculated as trivalent, with its 4f electrons held in the core, so their moment and levels are left out. Its PAW file is pslibrary's, regenerated with an added f projector that was set by agreement with VASP.", "r²SCAN+U can choose the wrong magnetic order, or give one to a crystal that really has none.", "A U can give moments to a compound with one d electron that really has none, as it does the metal SrVO₃, and VO₂, whose ions really pair."], "caution": "Some of these results are doubtful; see the notes after them.", "values": {"refractive_index_at_long_wavelengths": 2.29, "electronic_permittivity": 5.23, "refractive_index_at_589_nm": 2.42, "abbe_number": null, "onset_of_direct_absorption_at_1_per_μm_eV": 2.72, "onset_above_band_gap_eV": 0.66, "onset_of_direct_absorption_at_10_per_μm_eV": 2.81, "direct_absorption_at_589_nm_per_μm": 0, "efficiency_of_an_ideal_solar_cell_0.5_μm_thick_by_direct_absorption_percent": 6.6}, "structure": {"origin_choice": 2, "cell": {"a": 9.935}, "sites": [["Er", "16c", 0, 0, 0], ["V", "16d", 0.5, 0.5, 0.5], ["O", "8a", 0.125, 0.125, 0.125], ["O", "48f", 0.4184, 0.125, 0.125]], "relaxed_in": "r²SCAN+U (U = 1 eV on V)", "starting_structure": "a calculated one from the Materials Project"}, "ground_state": {"method": "r²SCAN+U", "program": "our DFT code", "energy_above_hull_meV_per_atom": 37, "magnetic_order_without_4f_moments": "ferromagnetic"}, "notes_on_the_results": {"notes": ["Every transition is moved up by 1.62 eV, which makes the least direct gap 2.41 eV, as in HSE06. The band gap in HSE06 is 2.07 eV, and without phonons nothing is absorbed between the two.", "The transition across r²SCAN+U's least direct gap, at Γ, is forbidden or nearly so: its Kane energy 2|p|²/m is under 0.01 eV. The first transition at that point whose mean Kane energy is 1 eV or more lies 0.96 eV higher.", "Direct absorption that is under 1 per μm, but can still matter in a thick piece, begins at the least direct gap of 2.41 eV.", "Up to 9 eV, the mean ε₂, smoothed, has 6 peaks, of which the lowest in energy and the most prominent are 2.1 at 3.0 eV, 4.4 at 4.9 eV, 5.8 at 5.5 eV and 5.5 at 8.1 eV.", "The index rises by 0.1715 from 656 to 486 nm, for an Abbe number of 8.3, which doesn't count, since the crystal absorbs at or near those wavelengths.", "Sunlight (AM1.5G) offers 13.1 mA/cm² above the band gap of 2.07 eV, of which a film 500 nm thick on a mirror, with no reflection at its front, absorbs 4.2 by direct transitions. With only the radiative loss of a perfect absorber with that gap, a film's efficiency would be 6.6%. With so indirect a gap a real film also absorbs with a phonon's help, as silicon does, and could be far more efficient. That is as uncertain as the absorption near the edge.", "The shift exceeds the gap that it corrects, so the strength of the absorption near the edge is uncertain. Where that absorption is strong, the index is uncertain too, even at long wavelengths. In a magnet one shift for all transitions is crude, and those within an ion's own shell, which colour many such crystals, are missing. The 4f electrons of Er are held in the core, so every transition from or to them is missing, and the real crystal can absorb light below these onsets.", "The remaining notes are on the crystal's structure and ground state.", "Learned potentials relaxed some other structures of this formula and put them higher, and DFT didn't calculate them, so one may still be lower."]}, "run_times": {"this_property": ["Our DFT code, HSE06 single point with band energies (22 atoms, 3×3×3 k-mesh, bands at 4 k-points, spin-polarised): 2.6 min on 16 vCPUs (AMD EPYC).", "Our DFT code, r²SCAN+U single point with independent-particle optics, 2 runs (22 atoms, 6×6×6 k-mesh, spin-polarised): 53 s (1 k-point for the optics, 68 empty bands) and 10 min (98 empty bands) on 4 vCPUs (AMD EPYC).", "Together these used 86 vCPU-minutes."]}}